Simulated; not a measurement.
{"formula": "RhIr7", "space_group": "Fm-3m", "property": "electric field gradients and quadrupole couplings", "method": {"name": "r²SCAN", "program": "dft", "known_error": "These runs use's own PAW data, which differ from the ground state's."}, "notes": ["The gradients are for atoms at rest. Vzz is the tensor's principal value of largest size. A coupling is the size of eQVzz/h, for the isotope's tabulated quadrupole moment Q (Stone, IAEA, INDC(NDS)-0833, 2021). A site's number counts its element's sites in the structure's order.", "Spin–orbit coupling is left out, which can move the gradients at and beside Ir. In our tests it moved some heavy elements' by next to nothing, and Bi's in Bi₂Se₃ by over half."], "caution": "Some of these results are doubtful; see the notes after them.", "structure": {"cell": {"a": 7.678}, "sites": [["Rh", "4a", 0, 0, 0], ["Ir", "4b", 0.5, 0.5, 0.5], ["Ir", "24d", 0, 0.25, 0.25]], "relaxed_in": "r²SCAN", "starting_structure": "a calculated one from the Alexandria database"}, "values": {"sites": {"Rh": {"Vzz_1e21_V_per_m2": 0.0}, "Ir1": {"Vzz_1e21_V_per_m2": 0.0}, "Ir2": {"Vzz_1e21_V_per_m2": 1.31, "asymmetry": 0.68, "Vzz_axis": "along ⟨110⟩ (towards a neighbouring Rh)", "isotope": "191Ir", "quadrupole_coupling_size_MHz": 25.8, "highest_NQR_line_MHz": 13.9}}}, "ground_state": {"method": "r²SCAN", "program": "dft", "energy_above_hull_meV_per_atom": 3, "magnetic_order": "none"}, "notes_on_the_results": {"notes": ["At Ir2, a coarser mesh of k-points changes the gradient by 6%.", "By Löwdin's projections in the DFT code, Ir2's d orbitals hold 7.85 electrons, and dxy + dx²−y² − (dxz + dyz)/2 − dz² is −0.03, with z along the axis of Vzz. These counts move charge from anions to cations, so they compare only between sites with like neighbours, and to about 0.03 electron. A positive imbalance makes Vzz more positive, but uneven p orbitals, which aren't counted, often outweigh it.", "The gradient at Ir2 is less sure than the known error says."]}, "run_times": {"this_property": ["r²SCAN single point with electric field gradients (8 atoms, 15×15×15 k-mesh): 14 s on 4 vCPUs (Intel Xeon).", "r²SCAN single point with electric field gradients on a coarser k-mesh as a check (8 atoms, 12×12×12 k-mesh): 11 s on 4 vCPUs (Intel Xeon).", "r²SCAN single point (8 atoms, 9×9×9 k-mesh): 11 s on 4 vCPUs (AMD EPYC).", "Together these used 2.4 vCPU-minutes."]}}